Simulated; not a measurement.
{"material": "monolayer Bi₂Te₃ on Al(100)", "family": "contacts to monolayer semiconductors", "design": {"channel": "Bi2Te3", "contact": "Al", "face": "(100)"}, "system": "monolayer Bi₂Te₃ on Al(100)", "channel": "Bi₂Te₃", "contact": "Al", "contact_structure": "fcc", "contact_face": "(100)", "method": "One unstrained sheet on a slab of the contact, relaxed in r²SCAN+rVV10 by our DFT code, with 0.1 eV of Gaussian smearing, from a structure that the learned potential PET-MAD had chosen and relaxed. The Fermi level and the electrostatic potential are from r²SCAN+rVV10 single points in our DFT code. The work of separation is from r²SCAN+rVV10 single points on the whole and its two parts, in our DFT code. The free sheet's HSE06 band edges, from our DFT code, with spin–orbit shifts from HSE06 runs with and without the coupling in our DFT code, are placed by the electrostatic potential at the sheet's innermost atoms. The values are the cells' weighted mean. The check against measurements used spin–orbit shifts from r²SCAN+rVV10 in VASP, and wasn't repeated with the shifts that are used here.", "check_against_measurements": {"summary": "Against published spectra of 18 monolayers on clean conductors (such as those of Bruix et al.), hole barriers were 0.20 eV off (root mean square, and 0.64 at worst), and the change from one channel to another 0.13 eV off, while three monolayer transistors' electron barriers (Xing et al. and Liu et al.) were 0.16 to 0.63 eV under the calculated ones. The change from one contact to another is much less sure: in those spectra it was 0.23 eV off, no better than predicting no change (0.20), and in devices, mostly of thicker flakes that were calculated as one sheet, it was 0.34 eV off against 0.42, a gain that rests on one laboratory's series, with only 5 of 14 large calculated changes measured at half their size or more. One more measured contact gave no result, as its relaxation didn't settle. A later comparison, with one spectrum each of MoSSe, WSSe, PtTe₂, phosphorene, arsenene and PbI₂ (such as that of Sakano et al.), was worse: their hole barriers were 0.38 eV off (0.73 for phosphorene), and a change of channel 0.41 eV, against 0.73 for predicting none. Beyond those, only the dichalcogenides of Mo and W, PtSe₂, InSe and GaSe were compared. The other properties, the metallic compounds and most of the other contacts weren't.", "properties": {"electron barrier": {"bar": "missed, with an error of 0.23 eV in a change of contact in spectra, against 0.20 for predicting no change, though it met the bar in devices and, over all the spectra, for a change of channel", "least_change_taken_as_resolved": "0.45 eV"}, "hole barrier": {"bar": "missed, with an error of 0.23 eV in a change of contact in spectra, against 0.20 for predicting no change, though it met the bar in devices and, over all the spectra, for a change of channel", "least_change_taken_as_resolved": "0.45 eV"}}, "failed": {"a barrier's change between two contacts, against spectra": "an error in a change of 0.23 eV, against a bar of 0.40 and 0.20 for predicting no change, though it beat that against devices"}}, "limits": "This is an ideal, clean and static contact to an undoped sheet, unlike a metal that is evaporated straight onto one. The free sheet's edges are moved rigidly, which leaves out the contact's screening of the gap and the mixing of their states. Barriers read from transistors can be far lower. Only pure Fe, Co and Ni have spin, and no charge density wave is looked for, though a contact's free top layer can relax into one. The sheet can shift one thin slab's work function by up to about 0.3 eV.", "caution": "Some of these results are doubtful; see the notes after them.", "definitions": "The electron barrier is the sheet's conduction edge less the Fermi level, and the hole barrier the Fermi level less its valence edge. The spacing is between the two facing planes of atoms. The work of separation parts the two without letting either relax.", "free_sheet": {"structure": "quintuple layer", "lattice_A": [4.372, 4.372], "ionisation_energy_eV": 5.577, "electron_affinity_eV": 5.139}, "values": {"electron_barrier_eV": -0.817, "hole_barrier_eV": 1.255, "work_function_of_slab_underside_eV": 4.378, "vacuum_level_change_on_adding_sheet_eV": 0.027, "rigid_work_of_separation_J_per_m2": 0.471, "spacing_between_outer_planes_A": 2.869}, "cells": [{"contact_thickness": "5 planes", "contact_strains": [0.0046, -0.0333], "area_A2": 115.88, "weight": 0.5, "values": {"electron_barrier_eV": -0.785, "hole_barrier_eV": 1.222, "work_function_of_slab_underside_eV": 4.419, "vacuum_level_change_on_adding_sheet_eV": 0.015, "rigid_work_of_separation_J_per_m2": 0.461, "spacing_between_outer_planes_A": 2.887}, "largest_force_eV_per_A": 0.007, "structure_from_learned_potential": {"cell_A": [[-2.186, 11.359, 0.0], [-8.744, -7.573, 0.0], [0.0, 0.0, 32.637]], "symbols": ["Bi", "Bi", "Te", "Te", "Te", "Bi", "Bi", "Te", "Te", "Te", "Bi", "Bi", "Te", "Te", "Te", "Bi", "Bi", "Te", "Te", "Te", "Bi", "Bi", "Te", "Te", "Te", "Bi", "Bi", "Te", "Te", "Te", "Bi", "Bi", "Te", "Te", "Te", "Al", "Al", "Al", "Al", "Al", "Al", "Al", "Al", "Al", "Al", "Al", "Al", "Al", "Al", "Al", "Al", "Al", "Al", "Al", "Al", "Al", "Al", "Al", "Al", "Al", "Al", "Al", "Al", "Al", "Al", "Al", "Al", "Al", "Al", "Al", "Al", "Al", "Al", "Al", "Al", "Al", "Al", "Al", "Al", "Al", "Al", "Al", "Al", "Al", "Al", "Al", "Al", "Al", "Al", "Al", "Al", "Al", "Al", "Al", "Al", "Al", "Al", "Al", "Al", "Al", "Al", "Al", "Al", "Al", "Al", "Al", "Al", "Al", "Al", "Al"], "positions_A": [[-7.682, -4.406, 23.911], [-7.656, -1.863, 19.832], [-5.49, -3.146, 21.808], [-7.724, -4.403, 17.949], [-7.693, -1.878, 25.632], [-9.869, -0.626, 23.89], [-9.882, 1.912, 19.766], [-7.696, 0.642, 21.805], [-9.874, -0.628, 18.032], [-9.886, 1.906, 25.627], [-5.502, -0.625, 23.902], [-5.477, 1.89, 19.731], [-3.338, 0.671, 21.814], [-5.477, -0.613, 17.896], [-5.508, 1.909, 25.62], [-7.7, 3.169, 23.911], [-7.739, 5.664, 19.798], [-5.515, 4.429, 21.816], [-7.702, 3.176, 17.922], [-7.69, 5.685, 25.631], [-1.142, -0.626, 23.916], [-1.122, 1.879, 19.762], [1.025, 0.651, 21.82], [-1.117, -0.638, 17.902], [-1.134, 1.904, 25.625], [-3.322, 3.179, 23.904], [-3.333, 5.651, 19.823], [-1.106, 4.428, 21.803], [-3.328, 3.15, 17.892], [-3.322, 5.692, 25.634], [-5.49, 6.944, 23.903], [-5.502, 9.526, 19.815], [-3.323, 8.204, 21.798], [-5.526, 6.966, 18.083], [-5.511, 9.48, 25.637], [0.032, 0.03, 15.229], [-0.722, 3.791, 15.25], [-2.325, 1.523, 15.23], [-3.91, -0.742, 15.243], [-5.536, -3.009, 15.197], [-7.094, -5.313, 15.245], [-1.494, 7.59, 15.255], [-3.047, 5.277, 15.192], [-4.705, 3.011, 15.235], [-6.291, 0.753, 15.235], [-7.878, -1.525, 15.205], [-3.801, 9.096, 15.224], [-5.369, 6.811, 15.26], [-6.974, 4.551, 15.229], [-8.62, 2.25, 15.227], [-8.963, 4.165, 13.183], [-7.505, -3.408, 13.183], [-0.364, 1.893, 13.183], [-1.967, -0.379, 13.183], [-3.57, -2.65, 13.183], [-7.36, 6.437, 13.183], [-8.234, 0.379, 13.183], [-1.093, 5.68, 13.183], [-2.696, 3.408, 13.183], [-4.299, 1.136, 13.183], [-5.902, -1.136, 13.183], [-10.566, 1.893, 13.183], [-3.425, 7.194, 13.183], [-5.028, 4.922, 13.183], [-6.631, 2.65, 13.183], [-6.995, 4.544, 11.125], [-5.538, -3.029, 11.125], [-7.141, -5.301, 11.125], [0.0, 0.0, 11.125], [-3.789, 9.087, 11.125], [-5.392, 6.815, 11.125], [-6.267, 0.757, 11.125], [-7.87, -1.514, 11.125], [-0.729, 3.786, 11.125], [-2.332, 1.514, 11.125], [-3.935, -0.757, 11.125], [-8.598, 2.272, 11.125], [-1.457, 7.573, 11.125], [-3.06, 5.301, 11.125], [-4.664, 3.029, 11.125], [-5.028, 4.922, 9.059], [-3.57, -2.65, 9.059], [-7.36, 6.437, 9.059], [-8.963, 4.165, 9.059], [-1.822, 9.466, 9.059], [-3.425, 7.194, 9.059], [-4.299, 1.136, 9.059], [-5.902, -1.136, 9.059], [-7.505, -3.408, 9.059], [-0.364, 1.893, 9.059], [-1.967, -0.379, 9.059], [-6.631, 2.65, 9.059], [-8.234, 0.379, 9.059], [-1.093, 5.68, 9.059], [-2.696, 3.408, 9.059], [-3.06, 5.301, 7.0], [-3.789, 9.087, 7.0], [-5.392, 6.815, 7.0], [-6.995, 4.544, 7.0], [-8.598, 2.272, 7.0], [-1.457, 7.573, 7.0], [-2.332, 1.514, 7.0], [-3.935, -0.757, 7.0], [-5.538, -3.029, 7.0], [-7.141, -5.301, 7.0], [-2.186, 11.359, 7.0], [-4.664, 3.029, 7.0], [-6.267, 0.757, 7.0], [-7.87, -1.514, 7.0], [-0.729, 3.786, 7.0]]}, "structure_after_dft": {"cell_A": [[-2.186, 11.359, 0.0], [-8.744, -7.573, 0.0], [0.0, 0.0, 32.637]], "symbols": ["Bi", "Bi", "Te", "Te", "Te", "Bi", "Bi", "Te", "Te", "Te", "Bi", "Bi", "Te", "Te", "Te", "Bi", "Bi", "Te", "Te", "Te", "Bi", "Bi", "Te", "Te", "Te", "Bi", "Bi", "Te", "Te", "Te", "Bi", "Bi", "Te", "Te", "Te", "Al", "Al", "Al", "Al", "Al", "Al", "Al", "Al", "Al", "Al", "Al", "Al", "Al", "Al", "Al", "Al", "Al", "Al", "Al", "Al", "Al", "Al", "Al", "Al", "Al", "Al", "Al", "Al", "Al", "Al", "Al", "Al", "Al", "Al", "Al", "Al", "Al", "Al", "Al", "Al", "Al", "Al", "Al", "Al", "Al", "Al", "Al", "Al", "Al", "Al", "Al", "Al", "Al", "Al", "Al", "Al", "Al", "Al", "Al", "Al", "Al", "Al", "Al", "Al", "Al", "Al", "Al", "Al", "Al", "Al", "Al", "Al", "Al", "Al", "Al"], "positions_A": [[-7.691, -4.414, 23.983], [-7.66, -1.868, 19.891], [-5.499, -3.154, 21.913], [-7.7, -4.407, 18.052], [-7.686, -1.884, 25.684], [-9.878, -0.626, 23.95], [-9.896, 1.911, 19.833], [-7.695, 0.638, 21.894], [-9.884, -0.628, 18.106], [-9.889, 1.897, 25.692], [-5.512, -0.625, 23.962], [-5.495, 1.897, 19.811], [-3.322, 0.649, 21.883], [-5.498, -0.613, 18.02], [-5.513, 1.901, 25.692], [-7.703, 3.162, 23.988], [-7.736, 5.666, 19.862], [-5.519, 4.421, 21.903], [-7.706, 3.163, 18.025], [-7.695, 5.678, 25.701], [-1.147, -0.63, 23.979], [-1.13, 1.892, 19.834], [1.038, 0.639, 21.895], [-1.128, -0.627, 18.022], [-1.142, 1.901, 25.695], [-3.324, 3.172, 23.982], [-3.333, 5.656, 19.893], [-1.122, 4.424, 21.907], [-3.334, 3.166, 18.025], [-3.313, 5.682, 25.692], [-5.501, 6.941, 23.968], [-5.515, 9.518, 19.873], [-3.329, 8.206, 21.911], [-5.514, 6.949, 18.134], [-5.51, 9.472, 25.69], [0.022, 0.018, 15.174], [-0.746, 3.799, 15.163], [-2.327, 1.51, 15.15], [-3.912, -0.756, 15.168], [-5.538, -3.018, 15.14], [-7.123, -5.309, 15.19], [-1.473, 7.578, 15.208], [-3.064, 5.296, 15.134], [-4.688, 3.023, 15.179], [-6.283, 0.761, 15.169], [-7.86, -1.527, 15.138], [-3.791, 9.081, 15.156], [-5.389, 6.816, 15.218], [-6.987, 4.553, 15.161], [-8.617, 2.253, 15.174], [-8.963, 4.165, 13.125], [-7.505, -3.408, 13.125], [-0.364, 1.893, 13.125], [-1.967, -0.379, 13.125], [-3.57, -2.65, 13.125], [-7.36, 6.437, 13.125], [-8.234, 0.379, 13.125], [-1.093, 5.68, 13.125], [-2.696, 3.408, 13.125], [-4.299, 1.136, 13.125], [-5.902, -1.136, 13.125], [-10.566, 1.893, 13.125], [-3.425, 7.194, 13.125], [-5.028, 4.922, 13.125], [-6.631, 2.65, 13.125], [-6.995, 4.544, 11.081], [-5.538, -3.029, 11.081], [-7.141, -5.301, 11.081], [0.0, 0.0, 11.081], [-3.789, 9.087, 11.081], [-5.392, 6.815, 11.081], [-6.267, 0.757, 11.081], [-7.87, -1.514, 11.081], [-0.729, 3.786, 11.081], [-2.332, 1.514, 11.081], [-3.935, -0.757, 11.081], [-8.598, 2.272, 11.081], [-1.457, 7.573, 11.081], [-3.06, 5.301, 11.081], [-4.664, 3.029, 11.081], [-5.028, 4.922, 9.042], [-3.57, -2.65, 9.042], [-7.36, 6.437, 9.042], [-8.963, 4.165, 9.042], [-1.822, 9.466, 9.042], [-3.425, 7.194, 9.042], [-4.299, 1.136, 9.042], [-5.902, -1.136, 9.042], [-7.505, -3.408, 9.042], [-0.364, 1.893, 9.042], [-1.967, -0.379, 9.042], [-6.631, 2.65, 9.042], [-8.234, 0.379, 9.042], [-1.093, 5.68, 9.042], [-2.696, 3.408, 9.042], [-3.06, 5.301, 6.991], [-3.789, 9.087, 6.991], [-5.392, 6.815, 6.991], [-6.995, 4.544, 6.991], [-8.598, 2.272, 6.991], [-1.457, 7.573, 6.991], [-2.332, 1.514, 6.991], [-3.935, -0.757, 6.991], [-5.538, -3.029, 6.991], [-7.141, -5.301, 6.991], [-2.186, 11.359, 6.991], [-4.664, 3.029, 6.991], [-6.267, 0.757, 6.991], [-7.87, -1.514, 6.991], [-0.729, 3.786, 6.991]]}}, {"contact_thickness": "6 planes", "contact_strains": [0.0046, -0.0333], "area_A2": 115.88, "weight": 0.5, "values": {"electron_barrier_eV": -0.85, "hole_barrier_eV": 1.288, "work_function_of_slab_underside_eV": 4.336, "vacuum_level_change_on_adding_sheet_eV": 0.039, "rigid_work_of_separation_J_per_m2": 0.481, "spacing_between_outer_planes_A": 2.85}, "largest_force_eV_per_A": 0.005, "structure_from_learned_potential": {"cell_A": [[-2.186, 11.359, 0.0], [-8.744, -7.573, 0.0], [0.0, 0.0, 34.665]], "symbols": ["Bi", "Bi", "Te", "Te", "Te", "Bi", "Bi", "Te", "Te", "Te", "Bi", "Bi", "Te", "Te", "Te", "Bi", "Bi", "Te", "Te", "Te", "Bi", "Bi", "Te", "Te", "Te", "Bi", "Bi", "Te", "Te", "Te", "Bi", "Bi", "Te", "Te", "Te", "Al", "Al", "Al", "Al", "Al", "Al", "Al", "Al", "Al", "Al", "Al", "Al", "Al", "Al", "Al", "Al", "Al", "Al", "Al", "Al", "Al", "Al", "Al", "Al", "Al", "Al", "Al", "Al", "Al", "Al", "Al", "Al", "Al", "Al", "Al", "Al", "Al", "Al", "Al", "Al", "Al", "Al", "Al", "Al", "Al", "Al", "Al", "Al", "Al", "Al", "Al", "Al", "Al", "Al", "Al", "Al", "Al", "Al", "Al", "Al", "Al", "Al", "Al", "Al", "Al", "Al", "Al", "Al", "Al", "Al", "Al", "Al", "Al", "Al", "Al", "Al", "Al", "Al", "Al", "Al", "Al", "Al", "Al", "Al", "Al", "Al", "Al", "Al", "Al", "Al"], "positions_A": [[-7.681, -4.405, 25.938], [-7.653, -1.861, 21.857], [-5.487, -3.146, 23.833], [-7.725, -4.4, 19.972], [-7.693, -1.876, 27.66], [-9.868, -0.626, 25.915], [-9.883, 1.913, 21.789], [-7.696, 0.644, 23.829], [-9.874, -0.628, 20.061], [-9.886, 1.906, 27.654], [-5.502, -0.624, 25.928], [-5.475, 1.89, 21.746], [-3.339, 0.675, 23.84], [-5.475, -0.613, 19.912], [-5.508, 1.91, 27.646], [-7.701, 3.17, 25.938], [-7.743, 5.664, 21.822], [-5.518, 4.428, 23.84], [-7.702, 3.177, 19.944], [-7.689, 5.685, 27.659], [-1.143, -0.626, 25.943], [-1.123, 1.878, 21.781], [1.021, 0.653, 23.846], [-1.116, -0.638, 19.921], [-1.134, 1.905, 27.652], [-3.322, 3.181, 25.931], [-3.334, 5.648, 21.848], [-1.102, 4.428, 23.826], [-3.328, 3.151, 19.907], [-3.32, 5.693, 27.662], [-5.488, 6.944, 25.93], [-5.501, 9.532, 21.838], [-3.324, 8.202, 23.821], [-5.527, 6.967, 20.114], [-5.512, 9.48, 27.665], [0.033, 0.032, 17.249], [-0.721, 3.792, 17.27], [-2.325, 1.524, 17.249], [-3.91, -0.739, 17.263], [-5.534, -3.008, 17.215], [-7.092, -5.311, 17.268], [-1.496, 7.59, 17.282], [-3.048, 5.277, 17.211], [-4.707, 3.01, 17.255], [-6.294, 0.753, 17.255], [-7.88, -1.525, 17.223], [-3.801, 9.097, 17.243], [-5.369, 6.812, 17.289], [-6.974, 4.552, 17.249], [-8.622, 2.249, 17.248], [-8.963, 4.165, 15.204], [-7.505, -3.408, 15.204], [-0.364, 1.893, 15.204], [-1.967, -0.379, 15.204], [-3.57, -2.65, 15.204], [-7.36, 6.437, 15.204], [-8.234, 0.379, 15.204], [-1.093, 5.68, 15.204], [-2.696, 3.408, 15.204], [-4.299, 1.136, 15.204], [-5.902, -1.136, 15.204], [-10.566, 1.893, 15.204], [-3.425, 7.194, 15.204], [-5.028, 4.922, 15.204], [-6.631, 2.65, 15.204], [-6.995, 4.544, 13.16], [-5.538, -3.029, 13.16], [-7.141, -5.301, 13.16], [0.0, 0.0, 13.16], [-3.789, 9.087, 13.16], [-5.392, 6.815, 13.16], [-6.267, 0.757, 13.16], [-7.87, -1.514, 13.16], [-0.729, 3.786, 13.16], [-2.332, 1.514, 13.16], [-3.935, -0.757, 13.16], [-8.598, 2.272, 13.16], [-1.457, 7.573, 13.16], [-3.06, 5.301, 13.16], [-4.664, 3.029, 13.16], [-5.028, 4.922, 11.109], [-3.57, -2.65, 11.109], [-7.36, 6.437, 11.109], [-8.963, 4.165, 11.109], [-1.822, 9.466, 11.109], [-3.425, 7.194, 11.109], [-4.299, 1.136, 11.109], [-5.902, -1.136, 11.109], [-7.505, -3.408, 11.109], [-0.364, 1.893, 11.109], [-1.967, -0.379, 11.109], [-6.631, 2.65, 11.109], [-8.234, 0.379, 11.109], [-1.093, 5.68, 11.109], [-2.696, 3.408, 11.109], [-3.06, 5.301, 9.059], [-3.789, 9.087, 9.059], [-5.392, 6.815, 9.059], [-6.995, 4.544, 9.059], [-8.598, 2.272, 9.059], [-1.457, 7.573, 9.059], [-2.332, 1.514, 9.059], [-3.935, -0.757, 9.059], [-5.538, -3.029, 9.059], [-7.141, -5.301, 9.059], [-2.186, 11.359, 9.059], [-4.664, 3.029, 9.059], [-6.267, 0.757, 9.059], [-7.87, -1.514, 9.059], [-0.729, 3.786, 9.059], [-1.093, 5.68, 7.0], [-1.822, 9.466, 7.0], [-3.425, 7.194, 7.0], [-5.028, 4.922, 7.0], [-6.631, 2.65, 7.0], [-8.234, 0.379, 7.0], [-0.364, 1.893, 7.0], [-1.967, -0.379, 7.0], [-3.57, -2.65, 7.0], [-7.36, 6.437, 7.0], [-8.963, 4.165, 7.0], [-2.696, 3.408, 7.0], [-4.299, 1.136, 7.0], [-5.902, -1.136, 7.0], [-7.505, -3.408, 7.0]]}, "structure_after_dft": {"cell_A": [[-2.186, 11.359, 0.0], [-8.744, -7.573, 0.0], [0.0, 0.0, 34.665]], "symbols": ["Bi", "Bi", "Te", "Te", "Te", "Bi", "Bi", "Te", "Te", "Te", "Bi", "Bi", "Te", "Te", "Te", "Bi", "Bi", "Te", "Te", "Te", "Bi", "Bi", "Te", "Te", "Te", "Bi", "Bi", "Te", "Te", "Te", "Bi", "Bi", "Te", "Te", "Te", "Al", "Al", "Al", "Al", "Al", "Al", "Al", "Al", "Al", "Al", "Al", "Al", "Al", "Al", "Al", "Al", "Al", "Al", "Al", "Al", "Al", "Al", "Al", "Al", "Al", "Al", "Al", "Al", "Al", "Al", "Al", "Al", "Al", "Al", "Al", "Al", "Al", "Al", "Al", "Al", "Al", "Al", "Al", "Al", "Al", "Al", "Al", "Al", "Al", "Al", "Al", "Al", "Al", "Al", "Al", "Al", "Al", "Al", "Al", "Al", "Al", "Al", "Al", "Al", "Al", "Al", "Al", "Al", "Al", "Al", "Al", "Al", "Al", "Al", "Al", "Al", "Al", "Al", "Al", "Al", "Al", "Al", "Al", "Al", "Al", "Al", "Al", "Al", "Al", "Al"], "positions_A": [[-7.691, -4.411, 25.97], [-7.655, -1.866, 21.879], [-5.499, -3.151, 23.891], [-7.699, -4.407, 20.042], [-7.69, -1.881, 27.673], [-9.875, -0.623, 25.937], [-9.895, 1.913, 21.822], [-7.696, 0.641, 23.877], [-9.884, -0.626, 20.098], [-9.888, 1.9, 27.674], [-5.511, -0.62, 25.951], [-5.492, 1.898, 21.792], [-3.328, 0.652, 23.874], [-5.496, -0.613, 19.995], [-5.509, 1.903, 27.675], [-7.703, 3.164, 25.968], [-7.736, 5.667, 21.856], [-5.516, 4.42, 23.889], [-7.704, 3.166, 20.007], [-7.695, 5.681, 27.683], [-1.148, -0.627, 25.963], [-1.129, 1.891, 21.82], [1.035, 0.64, 23.889], [-1.129, -0.629, 20.001], [-1.141, 1.902, 27.679], [-3.322, 3.173, 25.962], [-3.331, 5.657, 21.882], [-1.119, 4.424, 23.888], [-3.328, 3.166, 20.002], [-3.315, 5.686, 27.676], [-5.5, 6.941, 25.957], [-5.513, 9.518, 21.861], [-3.328, 8.209, 23.891], [-5.516, 6.949, 20.132], [-5.514, 9.473, 27.675], [0.022, 0.019, 17.196], [-0.745, 3.799, 17.183], [-2.328, 1.51, 17.174], [-3.911, -0.758, 17.19], [-5.537, -3.024, 17.161], [-7.126, -5.309, 17.211], [-1.47, 7.576, 17.227], [-3.064, 5.302, 17.157], [-4.688, 3.024, 17.197], [-6.281, 0.762, 17.19], [-7.86, -1.523, 17.159], [-3.789, 9.074, 17.179], [-5.391, 6.814, 17.235], [-6.988, 4.558, 17.185], [-8.616, 2.251, 17.194], [-8.963, 4.165, 15.155], [-7.505, -3.408, 15.155], [-0.364, 1.893, 15.155], [-1.967, -0.379, 15.155], [-3.57, -2.65, 15.155], [-7.36, 6.437, 15.155], [-8.234, 0.379, 15.155], [-1.093, 5.68, 15.155], [-2.696, 3.408, 15.155], [-4.299, 1.136, 15.155], [-5.902, -1.136, 15.155], [-10.566, 1.893, 15.155], [-3.425, 7.194, 15.155], [-5.028, 4.922, 15.155], [-6.631, 2.65, 15.155], [-6.995, 4.544, 13.132], [-5.538, -3.029, 13.132], [-7.141, -5.301, 13.132], [0.0, 0.0, 13.132], [-3.789, 9.087, 13.132], [-5.392, 6.815, 13.132], [-6.267, 0.757, 13.132], [-7.87, -1.514, 13.132], [-0.729, 3.786, 13.132], [-2.332, 1.514, 13.132], [-3.935, -0.757, 13.132], [-8.598, 2.272, 13.132], [-1.457, 7.573, 13.132], [-3.06, 5.301, 13.132], [-4.664, 3.029, 13.132], [-5.028, 4.922, 11.097], [-3.57, -2.65, 11.097], [-7.36, 6.437, 11.097], [-8.963, 4.165, 11.097], [-1.822, 9.466, 11.097], [-3.425, 7.194, 11.097], [-4.299, 1.136, 11.097], [-5.902, -1.136, 11.097], [-7.505, -3.408, 11.097], [-0.364, 1.893, 11.097], [-1.967, -0.379, 11.097], [-6.631, 2.65, 11.097], [-8.234, 0.379, 11.097], [-1.093, 5.68, 11.097], [-2.696, 3.408, 11.097], [-3.06, 5.301, 9.077], [-3.789, 9.087, 9.077], [-5.392, 6.815, 9.077], [-6.995, 4.544, 9.077], [-8.598, 2.272, 9.077], [-1.457, 7.573, 9.077], [-2.332, 1.514, 9.077], [-3.935, -0.757, 9.077], [-5.538, -3.029, 9.077], [-7.141, -5.301, 9.077], [-2.186, 11.359, 9.077], [-4.664, 3.029, 9.077], [-6.267, 0.757, 9.077], [-7.87, -1.514, 9.077], [-0.729, 3.786, 9.077], [-1.093, 5.68, 7.038], [-1.822, 9.466, 7.038], [-3.425, 7.194, 7.038], [-5.028, 4.922, 7.038], [-6.631, 2.65, 7.038], [-8.234, 0.379, 7.038], [-0.364, 1.893, 7.038], [-1.967, -0.379, 7.038], [-3.57, -2.65, 7.038], [-7.36, 6.437, 7.038], [-8.963, 4.165, 7.038], [-2.696, 3.408, 7.038], [-4.299, 1.136, 7.038], [-5.902, -1.136, 7.038], [-7.505, -3.408, 7.038]]}}], "notes_on_the_results": {"notes": ["in the slab's own method the sheet's conduction edge lies at −0.03 eV from the Fermi level, so with 0.1 eV of smearing electrons enter that band and hold the Fermi level there; the electron barrier uses HSE06's edge with its spin–orbit shift, which lies at −0.79 eV from that one", "a negative electron barrier means that there is none, and its size is overstated, by up to 0.79 eV, since in the slab's own method, which has no spin–orbit coupling, that band begins to fill so much later"]}, "run_times": ["starting structure from the learned potential PET-MAD, 2 runs (110 to 125 atoms): 32 to 42 s each on 16 vCPUs (AMD EPYC).", "r²SCAN+rVV10 relaxation in our DFT code, 2 runs (110 to 125 atoms): 500 to 631 s each on 60 vCPUs (Intel Xeon).", "r²SCAN+rVV10 single point in our DFT code, 2 runs (110 to 125 atoms): 211 to 497 s each on 60 vCPUs (Intel Xeon).", "r²SCAN+rVV10 single points on the whole and its two parts in our DFT code, 2 runs (110 to 125 atoms): 242 to 295 s each on 60 vCPUs (Intel Xeon).", "HSE06 run on the free sheet of Bi₂Te₃ for its spin–orbit shifts, without the coupling, started from r²SCAN, in our DFT code (5 atoms): 61 s on 16 vCPUs (Intel Xeon).", "HSE06 run on the free sheet of Bi₂Te₃ for its spin–orbit shifts, with the coupling, started from r²SCAN, in our DFT code (5 atoms): 1,877 s on 16 vCPUs (Intel Xeon)."]}